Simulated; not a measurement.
{"material": "amorphous Al₈₉Si₁₁ oxynitride with 50% N", "nominal_atomic_percent": {"Al": 39.66, "N": 27.72, "O": 27.72, "Si": 4.9}, "how_its_cells_were_made": "The learned potential PET-MAD-S 1.6 cooled 6 melts of about 101 atoms (starting temperature 3500 to 4200 K) at 77 to 93 K/ps, with its pressure corrected to DFT's, to 45% of their starting temperature, and then to 300 K in a few ps. VASP, in r²SCAN+rVV10 without spin, then relaxed each glass's atoms and volume at 0 K. Springs kept the hot anions from pairing. So fast a quench leaves more disorder than a real glass has, and the composition may really crystallise or unmix.", "cell": "Number 4 of 6. One cell's values scatter about the glass's.", "atoms_in_the_cell": {"Al": 40, "N": 28, "O": 28, "Si": 5}, "structure": {"method": "A learned potential's quench, last relaxed in r²SCAN+rVV10 by our DFT code.", "cubic_cell_side_angstrom": 10.232, "positions_angstrom": {"Al": [[7.35, 2.3, 9.48], [0.53, 0.9, 9.78], [4.75, 2.13, 7.97], [2.06, 3.87, 0.27], [8.34, 0.79, 1.72], [7.36, 5.45, 8.04], [4.88, 1.67, 5.14], [2.49, 6.68, 9.43], [4.44, 4.45, 2.99], [3.91, 9.02, 8.11], [0.57, 8.45, 1.5], [6.09, 7.55, 6.01], [2.22, 1.05, 7.26], [8.75, 7.73, 6.88], [5.27, 7.5, 3.19], [8.28, 8.48, 3.17], [7.21, 5.58, 4.57], [1.75, 3.52, 3.06], [9.78, 6.13, 10.02], [0.04, 2.82, 6.5], [1.9, 1.27, 4.41], [5.17, 4.59, 5.86], [2.07, 4.35, 5.29], [5.72, 7.35, 9.99], [4.9, 4.37, 10.03], [9.37, 3.1, 3.98], [6.49, 10.16, 7.21], [7.11, 5.06, 0.82], [9.54, 3.44, 0.91], [5.23, 0.19, 2.75], [3.7, 8.57, 1.04], [2.36, 6.8, 3.43], [5.38, 0.77, 10.09], [0.77, 8.54, 8.52], [2.57, 0.98, 1.27], [9.31, 0.3, 7.57], [2.65, 4.33, 7.78], [3.19, 9.23, 5.0], [7.71, 0.62, 4.4], [0.31, 8.59, 4.88]], "N": [[1.71, 6.92, 7.66], [6.86, 7.33, 4.06], [3.93, 7.86, 9.55], [6.58, 5.75, 6.37], [5.41, 2.63, 9.58], [7.2, 0.64, 0.24], [9.77, 6.66, 5.7], [4.22, 0.14, 1.16], [8.58, 2.7, 5.65], [0.87, 7.4, 10.12], [7.21, 8.55, 6.98], [1.33, 5.31, 3.88], [2.16, 7.67, 5.05], [5.62, 2.86, 6.48], [3.15, 4.89, 9.44], [8.98, 9.22, 1.52], [6.21, 5.63, 9.5], [3.47, 5.25, 6.35], [4.27, 8.08, 6.51], [9.57, 9.68, 9.17], [0.91, 2.77, 4.83], [3.26, 0.8, 5.66], [4.98, 0.27, 8.27], [0.48, 1.49, 7.69], [10.05, 7.56, 3.22], [0.94, 4.4, 6.96], [9.15, 6.29, 8.2], [7.68, 1.24, 7.77]], "O": [[10.1, 8.99, 6.81], [6.96, 10.0, 2.94], [2.22, 9.69, 8.15], [8.88, 9.53, 4.58], [0.06, 3.48, 2.44], [2.21, 1.75, 2.76], [5.28, 7.74, 1.47], [1.97, 2.11, 0.01], [1.39, 10.0, 0.77], [9.57, 1.71, 0.56], [3.37, 3.63, 4.25], [8.77, 4.94, 3.94], [2.37, 7.93, 2.05], [4.05, 6.22, 3.38], [2.87, 4.14, 1.8], [0.39, 4.46, 10.18], [6.29, 0.52, 5.49], [5.12, 1.76, 3.44], [8.58, 5.93, 1.03], [4.44, 9.07, 3.68], [7.71, 3.69, 8.09], [1.4, 9.87, 4.31], [8.44, 1.77, 3.2], [5.49, 4.63, 1.52], [7.84, 3.48, 0.54], [5.84, 4.52, 4.18], [3.07, 2.6, 7.69], [7.16, 8.26, 9.75]], "Si": [[0.27, 5.95, 7.12], [2.95, 6.94, 6.37], [10.04, 6.08, 4.07], [8.21, 9.39, 10.2], [7.38, 2.65, 6.81]]}}, "density": {"method": "The volume that VASP's r²SCAN+rVV10 gave after the learned potential's quench.", "known_error": "It was 4% from the measured density (root mean square) in 45 oxide glasses and dense films.", "g_per_cm3": 3.19}, "thermal_conductivity": {"method": "Calculated by the harmonic theory of Allen and Feldman, in r²SCAN+rVV10 without spin, by our plane-wave PAW DFT code. That relaxed the cell's atoms again at its volume, to 0.003 eV/Å, and found its force constants by perturbation theory, at 500 eV and Γ. They were interpolated to 4×4×4 wavevectors, with the long-ranged forces of the Born charges. A mode's diffusivity sums its couplings to the others by the heat flux, and we gave that sum's delta function a Gaussian's standard deviation of 1.6 meV, which is four spacings of the lower half of the modes. The modes have Bose–Einstein statistics, and the structure is frozen at every temperature. Anharmonicity, the long free paths of sound waves, any electrons' heat and a film's interfaces are left out.", "known_error": "It usually reads low, and it failed its check on films. For about 55 bulk oxide glasses at room temperature, it gave a median 0.8 of the measured value, and 0.65 to 1.1 for eight in ten. About a quarter of those were measured as diffusivities, which we multiplied by our own heat capacities. For 19 oxide and nitride films the median was 0.8 too, but that range was 0.5 to 1.6, and it predicted the changes between one laboratory's films no better than assuming none. In–Zn and In–Ga–Zn oxides read 0.45 to 0.75, and no oxide of Hf or Zr could be checked. Other temperatures are nearly unchecked, and the cold values can be much lower still, as Si₃N₄'s was at 100 K.", "cautions": ["Some of these results are doubtful; see the notes after them."], "at_300_k_w_per_m_k": 1.56, "along_x_y_and_z_at_300_k_w_per_m_k": [1.66, 1.56, 1.47], "by_temperature_w_per_m_k": {"100 K": 0.567, "150 K": 0.929, "200 K": 1.21, "250 K": 1.41, "300 K": 1.56, "400 K": 1.76, "500 K": 1.87, "600 K": 1.94}, "notes_on_the_results": {"cautions": ["In this cell, the Bragg reflections are near or over our limit for a glass, so there may be some crystalline order.", "In this cell, halving or doubling the Gaussian changes the value at 100 K by 16%."]}}, "dielectric_response": {"method": "Perturbation theory in r²SCAN+rVV10 by our DFT code, on a shifted 2×2×2 mesh, with the ions' part from the harmonic modes at Γ. One soft mode can dominate that part in a cell.", "known_error": "These weren't themselves checked against measurements. In 356 oxide cells both constants were a median 2% above those of a method in VASP, whose static constant erred by about 25% against measured oxides. That one was 1.6 to 1.8 times too high for five of nine films with much La or Zr, and only 0.4 to 0.6 of the four highest measured constants, those of Nb₂O₅, SrTa₂O₆, LaLuO₃ and a bismuth borate.", "electronic_dielectric_constant": 3.58, "static_dielectric_constant": 9.89, "mean_born_charges_e": {"Al": 2.72, "N": -2.37, "O": -2.04, "Si": 2.97}}, "run_times": ["r²SCAN+rVV10 relaxation, perturbation theory with a field and Allen–Feldman sums in our DFT code (101 atoms): 329 s on 16 vCPUs (AMD EPYC)."]}